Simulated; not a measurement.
{"formula": "BaO", "space_group": "P6_3/mmc", "property": "electronic permittivity and Born charges", "method": {"name": "HSE06 perturbation theory, with the ions held, on the structure from r²SCAN", "program": "dft", "known_error": "In our tests of HSE06 on 19 crystals without moments, the electronic permittivity was typically 2% from the measured one, and at worst 35% too low."}, "notes": ["The indices and the reflectance, at normal incidence, hold well below the gap and above the vibrations, and the polarisability is by Clausius and Mossotti's relation. A single permittivity is a mean over directions, and the single index and the reflectance follow from the mean electronic permittivity. The principal indices are listed lowest first, and the birefringence is their spread.", "Tensors have x along a and y in the plane of a and b, and a Born tensor is that of the atom at its site's listed position, with a row for each direction of the field.", "The structure's stability wasn't tested in HSE06.", "The remaining notes are on the crystal's structure and ground state.", "A real form can lie above another if it is made at high pressure or temperature. DFT can also misrank two forms, as r²SCAN puts rutile above anatase, and hcp Co above bcc.", "The gap in r²SCAN is typically 20 to 30% too narrow, by our tests."], "values": {"electronic_permittivity": 3.89, "refractive_index": 1.97, "principal_refractive_indices": [1.958, 1.958, 1.999], "birefringence": 0.04, "reflectance_below_the_gap": 0.107, "electronic_polarisability_Å3_per_formula_unit": 4.81, "electronic_permittivity_tensor": [[3.83, 0, 0], [0, 3.83, 0], [0, 0, 3.99]], "born_charges_e": [{"site": "Ba", "mean": 2.58, "tensor": [[2.46, 0, 0], [0, 2.46, 0], [0, 0, 2.83]]}, {"site": "O", "mean": -2.58, "tensor": [[-2.46, 0, 0], [0, -2.46, 0], [0, 0, -2.83]]}]}, "measured": ["Measured on BaO (Fm-3m): electronic permittivity 4 (298 K).", "Measured on BaO (rock-salt, Fm-3m): electronic permittivity 3.8.", "Measured on BaO (Fm-3m): electronic permittivity 3.83.", "Measured on BaO (cubic, Fm-3m): refractive index 1.9841 (single crystal, at 589 nm, 298 K).", "Measured on BaO (Fm-3m): refractive index 1.9 (300 K, over 400-700 nm)."], "structure": {"cell": {"a": 3.787, "c": 6.617}, "sites": [["Ba", "2c", "1/3", "2/3", 0.25], ["O", "2a", 0, 0, 0]], "relaxed_in": "r²SCAN", "starting_structure": "a calculated one from the Materials Project"}, "ground_state": {"method": "r²SCAN", "program": "dft", "energy_above_hull_meV_per_atom": 15, "magnetic_order": "none"}, "notes_on_the_results": {"notes": ["The remaining notes are on the crystal's structure and ground state.", "The crystal lies 15 meV per atom above another structure of this formula, a measured one (COD 9008599) in space group Fm-3m."]}, "run_times": {"this_property": ["HSE06 single point (4 atoms, 75 k-points): 9 s on 16 vCPUs (AMD EPYC).", "HSE06 DFPT permittivity and Born charges with their ground state (4 atoms, 75 k-points, 144-point k-mesh for the field's response in a reduced basis, 32-point k-mesh for the exact exchange in that response): 3.5 min on 16 vCPUs (AMD EPYC).", "Together these used 58 vCPU-minutes."]}}